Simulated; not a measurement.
{"formula": "Rb2O", "space_group": "Fm-3m", "property": "Seebeck coefficient against doping and temperature", "of": {"carriers": "electrons"}, "method": {"name": "Boltzmann equation at a constant relaxation time, on r²SCAN's bands with spin–orbit coupling and without rVV10", "program": "The DFT code and BoltzTraP2 26.3.1", "known_error": "In our only tests with gaps over 1 eV in r²SCAN, on three oxides and TiCoSb, whose gaps reach 2.2 eV, it fell short of all 14 measured coefficients, typically by a third."}, "notes": ["BoltzTraP2 interpolated the bands from 75 k-points that symmetry leaves distinct, and misses further points near the edges by about 1 meV.", "Each mass is that of one parabolic band with as many electrons and the same conductivity or Seebeck coefficient.", "While one sign of carrier conducts, the coefficient depends on how the relaxation time changes with energy, and not on its length. The second set of values has scattering in proportion to the density of states, which in doped crystals missed measurements by more, nearly always falling short, and sometimes had the wrong sign.", "The highest power factor is sought among the dopings of 10¹⁷ to 10²¹ per cm³ that give the coefficient the carriers' own sign, and leave the Fermi level within 0.5 eV of the gap.", "Doping only moves the Fermi level in the static crystal's bands, which is crude at 10²¹ per cm³. Phonon drag and polarons are left out, and whether the crystal can be so doped or so heated isn't calculated.", "The remaining notes are on the crystal's structure and ground state.", "The gap in r²SCAN+rVV10 is typically 20 to 30% too narrow, by our tests."], "caution": "Some of these results are doubtful; see the notes after them.", "values": {"net_doping_per_cm3": [1e+18, 1e+19, 1e+20, 1e+21], "seebeck_coefficient_microvolt_per_K": {"300 K": [-365, -178, -52, null], "600 K": [-455, -261, -98, null], "900 K": [-509, -313, -136, null]}, "seebeck_coefficient_with_scattering_by_density_of_states_microvolt_per_K": {"300 K": [-316, -138, -31, null], "600 K": [-406, -215, -64, null], "900 K": [-458, -263, -94, null]}, "conductivity_over_relaxation_time_1e18_per_ohm_m_s": {"300 K": [0.075, 0.74, 7.0, null], "600 K": [0.073, 0.72, 6.9, null], "900 K": [0.071, 0.7, 6.7, null]}, "fermi_level_above_the_conduction_band_bottom_eV": {"300 K": [-0.04, 0.03, 0.2, null], "600 K": [-0.14, -0.01, 0.19, null], "900 K": [-0.26, -0.08, 0.17, null]}, "conductivity_mass_in_electron_masses": {"300 K": [0.38, 0.38, 0.4, null], "600 K": [0.39, 0.39, 0.41, null], "900 K": [0.4, 0.4, 0.42, null]}, "seebeck_mass_in_electron_masses": {"300 K": [0.37, 0.37, 0.38, null], "600 K": [0.37, 0.37, 0.38, null], "900 K": [0.38, 0.38, 0.38, null]}, "highest_power_factor_over_relaxation_time_1e10_W_per_m_K2_s": {"300 K": 2.5, "600 K": 6.9, "900 K": 12}, "doping_at_that_power_factor_per_cm3": {"300 K": 2e+19, "600 K": 5e+19, "900 K": 1e+20}, "seebeck_coefficient_at_that_power_factor_microvolt_per_K": {"300 K": -130, "600 K": -135, "900 K": -136}, "gap_of_these_bands_eV": 1.9}, "structure": {"cell": {"a": 6.691}, "sites": [["Rb", "8c", 0.25, 0.25, 0.25], ["O", "4a", 0, 0, 0]], "relaxed_in": "r²SCAN+rVV10", "starting_structure": "a measured one from the Crystallography Open Database"}, "ground_state": {"method": "r²SCAN+rVV10", "program": "dft", "energy_above_hull_meV_per_atom": 0, "magnetic_order": "none"}, "notes_on_the_results": {"notes": ["The bands have a gap of 1.90 eV, against a gap of 1.91 eV without spin–orbit coupling. Without spin–orbit coupling the ground state has a narrower gap, of 1.79 eV, but these bands' own was kept.", "Within 0.3 eV of their bottom, the conduction bands have minima at Γ (one valley).", "A null Seebeck coefficient at one doping is where the Fermi level would lie over 0.5 eV beyond the gap, which wasn't calculated."]}, "run_times": {"this_property": ["r²SCAN single point, 2 runs (3 atoms): 4 s (5×5×5 k-mesh) and 5 s (8×8×8 k-mesh) on 4 vCPUs (AMD EPYC).", "r²SCAN single point with band energies, 2 runs (3 atoms, 5×5×5 k-mesh): 4 s (bands at 47 k-points) and 4 s (bands at 11 k-points) on 4 vCPUs (AMD EPYC).", "r²SCAN+SOC single point with band energies, 3 runs (3 atoms, 5×5×5 k-mesh): from 6 s (bands at 29 k-points) to 8 s (bands at 72 k-points) on 4 vCPUs (AMD EPYC), summing to 20 s.", "BoltzTraP2, band interpolation and Boltzmann transport (3 atoms, 4 bands, 75 irreducible k-points): 5 s on 4 vCPUs (AMD EPYC).", "BoltzTraP2, band interpolation and search for valleys (3 atoms, 4 bands, 75 irreducible k-points): 3 s on 4 vCPUs (AMD EPYC).", "Together these used 3.0 vCPU-minutes."]}}